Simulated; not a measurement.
{"formula": "Mg3Pd4In4", "space_group": "Immm", "property": "relaxed structure and formation energy", "method": {"name": "r²SCAN", "program": "dft", "known_error": "On alloys and other crystals with few anions or none in our tests, it missed measured formation enthalpies by 0.05 eV per atom and volumes by 1.5% on average. Its competing phases and elements may have used any of our builds. Put on one zero, their energies agreed within 0.13 meV per atom in nine of ten, but about one magnetic run in fifty ended in another state."}, "notes": ["A learned potential took the relaxation's first steps, and DFT finished it. No distortion of lower symmetry was looked for, except any that an order of spins or orbitals brings, so the crystal may be unstable against one.", "The hull is built from a list of measured and predicted phases of these elements, in the same method. Most of those were relaxed by a learned potential and then loosely by DFT, which in a few left the potential's cell as it was.", "In our tests the cohesive energies of 22 transition metals missed by 0.4 eV per atom on average, and a compound carries its elements' errors in proportion.", "The states at the Fermi level are averaged over about 0.1 eV.", "A label such as Mg1 counts that element's sites, in the structure's order.", "The formation energy is relative to hcp Mg, fcc Pd (ferromagnetic in r²SCAN, unlike the real metal; the moments lower that metal by about 10 meV per Pd atom) and tetragonal In.", "Our list of phases has no other structure of this formula, so none was compared."], "structure": {"cell": {"a": 3.182, "b": 8.035, "c": 16.28}, "sites": [["Mg", "2a", 0, 0, 0], ["Mg", "4j", 0.5, 0, 0.4065], ["Pd", "4h", 0, 0.2107, 0.5], ["Pd", "4i", 0, 0, 0.262], ["In", "8l", 0, 0.3072, 0.3403]], "relaxed_in": "r²SCAN", "before_relaxation": {"source": "a calculated one from the Alexandria database", "space_group": "Immm", "cell": {"a": 3.24, "b": 8.103, "c": 16.297}, "sites": [["Mg", "2a", 0, 0, 0], ["Mg", "4j", 0.5, 0, 0.4065], ["Pd", "4h", 0, 0.2102, 0.5], ["Pd", "4i", 0, 0, 0.2635], ["In", "8l", 0, 0.3088, 0.3399]]}}, "values": {"formation_energy_eV_per_atom": -0.51, "energy_above_hull_meV_per_atom": 69, "cohesive_energy_eV_per_atom": 3.34, "band_gap_eV": 0.0, "states_at_fermi_level_per_eV_per_atom": 0.36, "unenhanced_sommerfeld_coefficient_mJ_per_K2_per_mol_of_atoms": 0.85, "density_g_per_cm3": 7.64, "volume_Å3_per_atom": 18.92, "magnetic_order": "none", "dimensions_of_bonding": 3, "is_polar": false, "nearest_neighbours_Å": {"Pd–In": 2.71, "Mg–Pd": 2.78}, "neighbours": {"Mg1": "4 Pd at 2.82 Å, 2 Mg at 3.18 Å and 8 In at 3.42 Å", "Mg2": "6 Pd (4 at 2.78 and 2 at 2.84 Å), 3 Mg (1 at 3.04 and 2 at 3.18 Å) and 4 In at 3.13 Å", "Pd1": "2 In at 2.71 Å, 6 Mg (4 at 2.78 and 2 at 2.82 Å) and 2 Pd at 3.18 Å", "Pd2": "6 In (4 at 2.77 and 2 at 2.78 Å), 2 Mg at 2.84 Å and 2 Pd at 3.18 Å", "In": "4 Pd (1 at 2.71, 2 at 2.77 and 1 at 2.78 Å), 3 In (1 at 3.10 and 2 at 3.18 Å) and 4 Mg (2 at 3.13 and 2 at 3.42 Å)"}, "lowest_mixture_of_other_formulas": [{"formula": "MgPd2In2", "space_group": "P-3m1", "share_of_atoms": 0.758, "formation_energy_eV_per_atom": -0.617, "structure_is_from": "Alexandria"}, {"formula": "Mg2PdIn", "space_group": "P4/mmm", "share_of_atoms": 0.242, "formation_energy_eV_per_atom": -0.461, "structure_is_from": "Alexandria"}], "energy_above_that_mixture_meV_per_atom": 69}, "notes_on_the_results": {"notes": ["No lower state came from starting with parallel spins."]}, "run_times": {"relaxation_and_ground_state": ["The learned potential PET-MAD, first guess at the structure, which DFT may not use (11 atoms): 10 s on 4 vCPUs (Intel Xeon).", "r²SCAN single point, 4 runs (11 atoms): from 10 s (192 k-points, light settings) to 21 s (192 k-points, spin-polarised, light settings) on 4 vCPUs (Intel Xeon), summing to 71 s.", "r²SCAN single point (11 atoms, 480 k-points): 8 s on 16 vCPUs (AMD EPYC).", "r²SCAN relaxation, 2 runs (11 atoms): 15 s (480 k-points, 5 steps) and 18 s (192 k-points, 8 steps) on 16 vCPUs.", "r²SCAN single point with band energies (11 atoms, 225 k-points, bands at 205 k-points): 14 s on 16 vCPUs (AMD EPYC).", "Together these used 20 vCPU-minutes."]}}